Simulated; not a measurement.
{"material": "amorphous Al₇₈La₁₂Sr₁₀ oxide", "nominal_atomic_percent": {"Al": 31.84, "La": 4.9, "O": 59.18, "Sr": 4.08}, "how_its_cells_were_made": "The learned potential PET-MAD-S 1.6 cooled 6 melts of about 100 atoms (starting temperature 3400 to 3800 K) at 74 to 83 K/ps, with its pressure corrected to DFT's, to 45% of their starting temperature, and then to 300 K in a few ps. VASP, in r²SCAN+rVV10 without spin, then relaxed each glass's atoms and volume at 0 K. Springs kept the hot anions from pairing. So fast a quench leaves more disorder than a real glass has, and the composition may really crystallise or unmix.", "cell": "Number 6 of 6. One cell's values scatter about the glass's.", "atoms_in_the_cell": {"Al": 31, "La": 5, "O": 58, "Sr": 4}, "structure": {"method": "A learned potential's quench, last relaxed in r²SCAN+rVV10 by our DFT code.", "cubic_cell_side_angstrom": 10.757, "positions_angstrom": {"Al": [[8.65, 5.89, 7.54], [9.0, 10.72, 2.62], [8.59, 7.3, 4.8], [8.59, 8.05, 9.65], [3.94, 2.34, 4.06], [3.9, 8.21, 8.15], [2.18, 0.13, 5.76], [3.75, 3.71, 9.74], [2.98, 2.3, 1.4], [9.62, 3.12, 7.57], [3.52, 9.24, 1.65], [1.28, 0.32, 1.1], [5.37, 5.58, 7.93], [5.71, 10.59, 3.49], [6.92, 3.57, 8.65], [8.24, 4.92, 0.26], [1.23, 1.31, 8.92], [0.87, 8.04, 5.73], [1.68, 5.92, 3.47], [9.67, 8.91, 7.38], [3.03, 2.38, 7.03], [0.66, 9.46, 3.26], [4.97, 10.72, 6.61], [1.03, 8.86, 9.29], [2.41, 6.59, 0.4], [2.66, 5.75, 6.34], [10.48, 4.97, 5.48], [7.3, 5.26, 3.04], [6.55, 10.11, 0.66], [7.94, 10.01, 5.47], [4.75, 4.96, 4.75]], "La": [[10.22, 7.04, 1.67], [6.69, 2.47, 1.47], [4.82, 7.96, 5.0], [0.59, 4.25, 10.13], [4.19, 0.32, 9.66]], "O": [[4.93, 9.51, 0.53], [8.56, 6.56, 10.51], [5.85, 5.9, 3.81], [6.38, 0.82, 10.45], [2.83, 9.03, 9.24], [8.57, 7.56, 7.95], [5.15, 1.42, 3.14], [0.29, 4.94, 3.85], [5.17, 3.98, 8.75], [3.6, 7.48, 1.25], [1.29, 2.29, 0.75], [7.69, 3.49, 10.18], [4.83, 5.74, 6.32], [7.02, 10.28, 2.35], [7.24, 8.39, 5.08], [0.9, 6.16, 6.17], [7.83, 3.62, 3.31], [5.13, 9.48, 7.84], [3.12, 5.7, 4.51], [4.31, 2.78, 0.35], [3.08, 0.5, 1.25], [6.86, 5.1, 1.33], [1.52, 5.81, 1.71], [1.69, 9.32, 1.77], [1.11, 9.82, 4.95], [5.07, 3.31, 4.95], [8.62, 0.4, 4.3], [9.77, 4.75, 8.28], [8.58, 10.27, 7.08], [4.49, 9.35, 3.18], [7.93, 2.54, 7.67], [2.97, 3.14, 2.88], [9.78, 4.57, 0.98], [7.49, 9.0, 10.54], [0.23, 0.43, 2.58], [3.67, 9.98, 5.74], [3.05, 7.48, 6.73], [1.12, 7.6, 3.87], [8.88, 5.8, 5.79], [10.52, 2.23, 8.8], [4.85, 6.9, 8.88], [0.69, 8.72, 7.46], [1.82, 0.88, 7.34], [2.83, 1.73, 5.27], [9.92, 9.15, 9.35], [2.85, 5.13, 10.19], [10.06, 3.31, 5.92], [8.73, 1.22, 1.36], [2.62, 2.49, 9.03], [7.1, 5.22, 7.95], [9.8, 8.3, 5.61], [1.07, 10.73, 10.06], [1.0, 7.31, 10.3], [2.73, 4.11, 6.97], [6.19, 10.72, 5.29], [8.49, 6.54, 3.23], [4.58, 1.47, 7.41], [9.72, 9.06, 2.69]], "Sr": [[8.67, 0.65, 9.52], [5.75, 7.12, 0.38], [10.37, 2.86, 2.78], [7.4, 2.39, 5.26]]}}, "density": {"method": "The volume that VASP's r²SCAN+rVV10 gave after the learned potential's quench.", "known_error": "It was 4% from the measured density (root mean square) in 45 oxide glasses and dense films.", "g_per_cm3": 3.75}, "thermal_conductivity": {"method": "Calculated by the harmonic theory of Allen and Feldman, in r²SCAN+rVV10 without spin, by our plane-wave PAW DFT code. That relaxed the cell's atoms again at its volume, to 0.003 eV/Å, and found its force constants by perturbation theory, at 500 eV and Γ. They were interpolated to 4×4×4 wavevectors, with the long-ranged forces of the Born charges. A mode's diffusivity sums its couplings to the others by the heat flux, and we gave that sum's delta function a Gaussian's standard deviation of 1.3 meV, which is four spacings of the lower half of the modes. The modes have Bose–Einstein statistics, and the structure is frozen at every temperature. Anharmonicity, the long free paths of sound waves, any electrons' heat and a film's interfaces are left out.", "known_error": "It usually reads low, and it failed its check on films. For about 55 bulk oxide glasses at room temperature, it gave a median 0.8 of the measured value, and 0.65 to 1.1 for eight in ten. About a quarter of those were measured as diffusivities, which we multiplied by our own heat capacities. For 19 oxide and nitride films the median was 0.8 too, but that range was 0.5 to 1.6, and it predicted the changes between one laboratory's films no better than assuming none. In–Zn and In–Ga–Zn oxides read 0.45 to 0.75, and no oxide of Hf or Zr could be checked. Other temperatures are nearly unchecked, and the cold values can be much lower still, as Si₃N₄'s was at 100 K.", "at_300_k_w_per_m_k": 1.0, "along_x_y_and_z_at_300_k_w_per_m_k": [0.989, 0.966, 1.04], "by_temperature_w_per_m_k": {"100 K": 0.44, "150 K": 0.65, "200 K": 0.805, "250 K": 0.918, "300 K": 1.0, "400 K": 1.1, "500 K": 1.17, "600 K": 1.2}}, "dielectric_response": {"method": "Perturbation theory in r²SCAN+rVV10 by our DFT code, on a shifted 2×2×2 mesh, with the ions' part from the harmonic modes at Γ. One soft mode can dominate that part in a cell.", "known_error": "These weren't themselves checked against measurements. In 356 oxide cells both constants were a median 2% above those of a method in VASP, whose static constant erred by about 25% against measured oxides. That one was 1.6 to 1.8 times too high for five of nine films with much La or Zr, and only 0.4 to 0.6 of the four highest measured constants, those of Nb₂O₅, SrTa₂O₆, LaLuO₃ and a bismuth borate.", "electronic_dielectric_constant": 2.98, "static_dielectric_constant": 10.9, "mean_born_charges_e": {"Al": 2.65, "La": 3.88, "O": -1.92, "Sr": 2.48}}, "run_times": ["r²SCAN+rVV10 relaxation, perturbation theory with a field and Allen–Feldman sums in our DFT code (98 atoms): 415 s on 16 vCPUs (AMD EPYC)."]}